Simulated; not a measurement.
{"formula": "Sr3Zn11", "space_group": "Immm", "property": "Bader charges", "method": {"name": "r²SCAN, with Bader's analysis of the density", "program": "our DFT code", "known_error": "In our tests on over 100 crystals, our DFT code's and VASP's mean charges of an element differed by 0.01 e in the median, and by about 0.3 e at most, in perchlorates, where our DFT code's match a calculation with all the electrons."}, "notes": ["Sites are numbered by element in the order of the structure's list, and are given only where an element's atoms differ by 0.05 e or more.", "A Bader charge is not an oxidation state: in a salt it's usually smaller, and in an alloy it also counts how the atoms share the space.", "Our own script averages the atoms' charges, and gives any maximum of the density on a bond between two like atoms of a non-metal or metalloid to those atoms.", "Electrons between the atoms, as in an electride, count as an atom's unless the density has a maximum there."], "values": {"mean_charges_e": {"Sr": 1.31, "Zn": -0.36}, "charges_of_unlike_sites_e": {"Zn1": -0.33, "Zn2": -0.19, "Zn3": -0.37, "Zn4": -0.44}, "mean_basin_volumes_Å3": {"Sr": 18.6, "Zn": 20.1}}, "structure": {"cell": {"a": 4.445, "b": 9.289, "c": 13.396}, "sites": [["Sr", "2a", 0, 0, 0], ["Sr", "4i", 0, 0, 0.2972], ["Zn", "2d", 0.5, 0, 0.5], ["Zn", "4h", 0, 0.1924, 0.5], ["Zn", "8l", 0, 0.2868, 0.1271], ["Zn", "8l", 0, 0.352, 0.3377]], "relaxed_in": "r²SCAN", "starting_structure": "a calculated one from the Alexandria database"}, "ground_state": {"method": "r²SCAN", "program": "our DFT code", "energy_above_hull_meV_per_atom": 42, "magnetic_order": "none"}, "run_times": {"this_property": ["Our DFT code, r²SCAN single point with Bader charges (14 atoms, 324 k-points): 15 s on 16 vCPUs (AMD EPYC)."]}}